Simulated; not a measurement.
{"formula": "Ta2O5", "space_group": "P2/m", "property": "spin–orbit splittings at the band edges", "method": {"name": "r²SCAN with spin–orbit coupling", "program": "dft", "known_error": "In our tests on 11 semiconductors with no atom heavier than tellurium, r²SCAN's split-off energies were typically 5% under the measured ones (in Carrier and Wei, arXiv:cond-mat/0403409), while its gaps are usually too narrow, and its spin splittings have had only one test against measurement (Sakano et al., arXiv:1205.3005)."}, "notes": ["The bands, and so the gap, were made self-consistent with spin–orbit coupling, with no atom moved.", "The crystal has an inversion, which with time reversal keeps every level twofold, so no band's spins are split.", "Coordinates of k are in the reciprocal axes of the conventional cell.", "The remaining notes are on the crystal's structure and ground state.", "The gap in r²SCAN is typically 20 to 30% too narrow, by our tests."], "caution": "The crystal's structure or ground state is in some doubt; see the notes after the results.", "structure": {"cell": {"a": 6.288, "b": 3.781, "c": 40.743, "beta": 91.92}, "sites": [["Ta", "2m", 0.2107, 0, 0.9311], ["Ta", "2m", 0.2222, 0, 0.6572], ["Ta", "2m", 0.2358, 0, 0.3836], ["Ta", "2m", 0.2406, 0, 0.8415], ["Ta", "2m", 0.2479, 0, 0.1102], ["Ta", "2m", 0.254, 0, 0.5678], ["Ta", "2m", 0.2677, 0, 0.2942], ["Ta", "2m", 0.2795, 0, 0.0208], ["Ta", "2m", 0.2872, 0, 0.7464], ["Ta", "2m", 0.3009, 0, 0.4727], ["Ta", "2m", 0.3146, 0, 0.1991], ["O", "1a", 0, 0, 0], ["O", "2m", 0.0034, 0, 0.2716], ["O", "2m", 0.0103, 0, 0.4547], ["O", "2m", 0.0244, 0, 0.1809], ["O", "2m", 0.0851, 0, 0.885], ["O", "2m", 0.0968, 0, 0.6112], ["O", "2m", 0.1104, 0, 0.3376], ["O", "2m", 0.1233, 0, 0.0642], ["O", "2m", 0.3578, 0, 0.796], ["O", "2m", 0.3716, 0, 0.5224], ["O", "2m", 0.3842, 0, 0.9747], ["O", "2m", 0.3853, 0, 0.2488], ["O", "2m", 0.39, 0, 0.7012], ["O", "2m", 0.4036, 0, 0.4276], ["O", "2m", 0.4175, 0, 0.154], ["O", "2m", 0.4808, 0, 0.9103], ["O", "2m", 0.4932, 0, 0.6368], ["O", "2n", 0.1845, 0.5, 0.9382], ["O", "2n", 0.1966, 0.5, 0.6641], ["O", "2n", 0.2103, 0.5, 0.3905], ["O", "2n", 0.2223, 0.5, 0.1171], ["O", "2n", 0.2565, 0.5, 0.7523], ["O", "2n", 0.2702, 0.5, 0.4787], ["O", "2n", 0.2762, 0.5, 0.849], ["O", "2n", 0.2834, 0.5, 0.2051], ["O", "2n", 0.2896, 0.5, 0.5753], ["O", "2n", 0.3033, 0.5, 0.3017], ["O", "2n", 0.3089, 0.5, 0.0279]], "relaxed_in": "r²SCAN", "starting_structure": "a calculated one from the Materials Project"}, "values": {"r²SCAN_gap_without_the_coupling_eV": 2.89, "r²SCAN_gap_with_the_coupling_eV": 2.88, "valence_top_at": "zone-boundary point k = (0, 0.5, 0.5)", "conduction_bottom_at": "zone-boundary point k = (0, 0, 0.5)", "valence_spin_splitting_meV": 0, "valence_spin_splitting_coefficient_α_eV_Å": 0, "conduction_spin_splitting_meV": 0, "conduction_spin_splitting_coefficient_α_eV_Å": 0}, "measured": ["Measured on Ta2O5 (phase not stated): band gap 4.0 eV (approximate).", "Measured on Ta2O5 (phase not stated): band gap 4.2 eV (300 K).", "Measured on Ta2O5 (phase not stated): band gap 3.9 eV."], "ground_state": {"method": "r²SCAN", "program": "dft", "energy_above_hull_meV_per_atom": 26, "magnetic_order": "none"}, "notes_on_the_results": {"notes": ["Without the coupling, neither edge is a threefold level that lies clear of the other bands, so no split-off energy is given.", "The remaining notes are on the crystal's structure and ground state.", "The crystal's relaxation began in space group Pm with 77 atoms in the primitive cell, and ended within 0.03 Å of the higher symmetry of space group P2/m.", "The crystal lies 26 meV per atom above another structure of this formula, one built by analogy with a form of Nb₂O₅, in space group C2/c.", "Another structure of this formula, one from the Materials Project in space group C2/m, lies 12 meV per atom below the crystal."]}, "run_times": {"this_property": ["r²SCAN+SOC single point with band energies (77 atoms, 18 k-points, with a search for the band edges over many further k-points): 3.0 min on 16 vCPUs (AMD EPYC)."]}}